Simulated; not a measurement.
{"formula": "KAs", "space_group": "P2_12_12_1", "property": "second-order optical susceptibility", "method": {"name": "r²SCAN perturbation theory to third order, for the electrons at low frequency with the ions held, on the structure from r²SCAN+rVV10", "program": "The DFT code, with our own scripts for the figures over directions", "known_error": "In our tests on CdTe, ZnGeP₂, GaAs and ZnO, whose gaps in r²SCAN are under 1.5 eV, the largest entries were 1.2, 1.2, 1.35 and 3.2 times those measured with infrared light (ZnO's by Zu et al., arXiv:2304.14532), and a smaller entry was far rougher."}, "notes": ["The response has local fields but no excitons, and keeps r²SCAN's own gap, which is about 1.0 eV on its k-mesh, though a mesh can miss the band edges.", "d is half of χ⁽²⁾, in Voigt's notation with x, y and z along a, b and c. Symmetry, and Kleinman's at low frequency, gives the entries that aren't listed, and all change sign in the inverted crystal.", "A powder's d is Kurtz and Perry's root mean square over orientations, which ignores phase matching. The largest d is a size, without its sign."], "caution": "The crystal's structure or ground state is in some doubt; see the notes after the results.", "values": {"powder_d_pm_per_V": 11.7, "largest_d_with_pump_and_harmonic_polarised_alike_pm_per_V": 16.0, "light_polarised_for_that_d": "at θ = 55° from z and φ = 45° from x", "d_pm_per_V": {"d14": -13.8}, "refractive_indices_for_light_polarised": {"along a": 3.021, "along b": 2.293, "along c": 2.277}, "miller_ratio_pm_per_V": 0.069}, "structure": {"cell": {"a": 6.398, "b": 6.62, "c": 11.515}, "sites": [["K", "4a", 0.0962, 0.1072, 0.4172], ["K", "4a", 0.1714, 0.343, 0.7838], ["As", "4a", 0.0914, 0.5633, 0.5315], ["As", "4a", 0.1726, 0.1777, 0.1142]], "relaxed_in": "r²SCAN+rVV10", "starting_structure": "a measured one from the Crystallography Open Database"}, "ground_state": {"method": "r²SCAN+rVV10", "program": "dft", "energy_above_hull_meV_per_atom": 0, "magnetic_order": "none"}, "notes_on_the_results": {"notes": ["Miller's ratio is the powder's d over the cube of the mean linear susceptibility. The run bounds its own numerical error at 0.01 pm/V in an entry of d.", "The remaining notes are on the crystal's structure and ground state.", "At its size, the gap in r²SCAN+rVV10 is typically 20 to 40% too narrow, by our tests, and can be under half the real one."]}, "run_times": {"this_property": ["r²SCAN DFPT Raman tensors and χ⁽²⁾ with their ground state (16 atoms, 32 k-points, 405-point k-mesh for the density and further k-points of its own for the field's response): 28 min on 16 vCPUs (Intel Xeon)."]}}